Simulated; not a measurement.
{"material": "amorphous Si₆₀N₄₀ at 2.742 g/cm³", "nominal_atomic_percent": {"N": 40.0, "Si": 60.0}, "how_its_cells_were_made": "Learned potentials (NEPs) cooled 6 melts of about 100 atoms (starting temperature 3200 to 3600 K) at 5.8 to 89 K/ps, at the stated density. Of several coolings of each, the amorphous one of lowest energy was annealed by the learned potential PET-MAD. The amorphous ones were 6 from NEP89. VASP, in r²SCAN+rVV10 without spin, then relaxed each glass's atoms at 0 K. Springs hindered gas molecules from forming while it was hot. The density is an input. So fast a quench leaves far more dangling bonds than a real film has, and the composition may really crystallise or unmix.", "cell": "Number 4 of 6. One cell's values scatter about the glass's.", "atoms_in_the_cell": {"N": 40, "Si": 60}, "structure": {"method": "A learned potential's quench, last relaxed in r²SCAN+rVV10 by our DFT code.", "cubic_cell_side_angstrom": 11.079, "positions_angstrom": {"N": [[5.33, 5.21, 5.8], [6.74, 1.01, 3.21], [7.98, 5.22, 1.39], [4.0, 10.24, 3.29], [7.87, 0.79, 5.77], [7.73, 3.74, 6.02], [6.82, 9.38, 3.32], [4.4, 8.68, 0.92], [2.78, 1.99, 9.45], [5.45, 2.31, 5.29], [9.37, 8.11, 2.71], [7.07, 7.83, 1.16], [7.14, 6.62, 3.91], [7.5, 6.19, 9.82], [10.21, 5.45, 6.2], [6.73, 7.35, 6.98], [1.47, 2.01, 0.75], [4.7, 3.25, 7.74], [5.6, 10.62, 5.45], [5.64, 1.39, 9.75], [2.84, 6.64, 2.24], [3.75, 0.33, 0.52], [6.33, 10.65, 0.81], [9.08, 3.85, 10.11], [5.28, 5.88, 0.58], [0.06, 2.32, 8.72], [5.08, 5.97, 8.6], [5.52, 2.47, 1.29], [4.91, 7.97, 4.88], [3.1, 6.41, 10.63], [9.22, 4.59, 3.76], [9.93, 2.66, 5.81], [10.62, 3.93, 1.32], [9.42, 1.02, 10.61], [8.88, 10.76, 1.98], [6.28, 8.6, 9.7], [6.57, 3.91, 3.45], [8.28, 1.83, 8.24], [4.4, 3.87, 10.4], [8.33, 2.49, 1.55]], "Si": [[5.35, 0.94, 0.33], [7.21, 10.72, 2.31], [1.93, 8.77, 8.93], [2.62, 10.49, 4.54], [7.72, 5.14, 3.14], [2.32, 0.95, 10.78], [6.82, 2.52, 2.41], [0.89, 5.39, 5.91], [10.62, 7.02, 10.64], [3.86, 7.07, 0.94], [7.62, 7.94, 2.82], [6.42, 7.06, 8.7], [1.43, 7.54, 5.25], [10.03, 9.73, 2.78], [9.45, 1.17, 1.27], [1.46, 3.23, 9.27], [9.5, 2.29, 9.42], [5.41, 10.96, 7.17], [2.09, 5.05, 7.87], [0.33, 8.38, 7.23], [10.56, 6.99, 1.96], [6.22, 3.82, 5.17], [4.41, 1.94, 6.62], [9.82, 6.63, 7.46], [8.18, 8.37, 7.1], [1.81, 1.84, 3.93], [10.84, 10.37, 4.8], [1.51, 7.65, 2.86], [2.64, 0.45, 6.71], [9.14, 5.58, 9.53], [5.31, 9.49, 4.19], [4.42, 2.57, 9.29], [8.43, 2.2, 6.55], [4.44, 5.53, 10.1], [6.01, 8.96, 0.32], [0.59, 1.05, 7.58], [4.62, 3.93, 1.03], [6.96, 0.7, 8.73], [10.67, 4.84, 2.83], [0.62, 1.24, 2.06], [9.74, 10.39, 10.08], [3.68, 9.56, 7.73], [0.94, 10.11, 10.51], [8.8, 10.35, 5.96], [0.07, 1.52, 5.37], [1.11, 3.72, 0.54], [1.51, 4.14, 4.01], [10.24, 10.37, 7.77], [6.05, 6.79, 5.41], [7.04, 6.29, 0.42], [4.46, 4.95, 7.32], [7.72, 9.55, 9.18], [1.19, 9.85, 1.74], [9.31, 4.22, 5.42], [3.54, 10.07, 1.64], [3.43, 8.43, 5.75], [2.64, 4.86, 2.13], [6.41, 0.93, 4.87], [8.99, 3.89, 0.76], [1.67, 6.62, 9.65]]}}, "density": {"method": "It's an input.", "g_per_cm3": 2.74}, "pressure": {"method": "The static pressure at that density, in r²SCAN+rVV10 by our DFT code.", "known_error": "It was within 1.5 GPa of VASP's in 19 films. It depends on the quench, and isn't a prediction of a deposited film's stress.", "gpa": -0.7}, "thermal_conductivity": {"method": "Calculated by the harmonic theory of Allen and Feldman, in r²SCAN+rVV10 without spin, by our plane-wave PAW DFT code. That relaxed the cell's atoms again at its volume, to 0.003 eV/Å, and found its force constants by perturbation theory, at 500 eV and the k-point (¼, ¼, ¼). They were interpolated to 4×4×4 wavevectors. The long-ranged forces of the Born charges are left out in this cell, where the filled and empty levels at that k-point, which may be a defect's, lie within 0.5 eV, and the levels there are smeared by 0.05 eV. A mode's diffusivity sums its couplings to the others by the heat flux, and we gave that sum's delta function a Gaussian's standard deviation of 1.5 meV, which is four spacings of the lower half of the modes. The modes have Bose–Einstein statistics, and the structure is frozen at every temperature. Anharmonicity, the long free paths of sound waves, any electrons' heat and a film's interfaces are left out.", "known_error": "It failed its check, and can read far too low. For 17 films of silicon nitride, silicon and carbon at room temperature, it gave a median 0.7 of the measured value, and 0.4 to 1.0 for eight in ten. It told them apart no better than one constant does. Hydrogenated silicon came out at a third of the measured value, and a bulk diamond-like carbon at under a tenth. Three carbon films read 0.8 to 1.5 at room temperature, and 0.4 to 0.9 at 100 K.", "cautions": ["Some of these results are doubtful; see the notes after them."], "at_300_k_w_per_m_k": 1.05, "along_x_y_and_z_at_300_k_w_per_m_k": [0.927, 1.13, 1.08], "by_temperature_w_per_m_k": {"100 K": 0.461, "150 K": 0.7, "200 K": 0.863, "250 K": 0.972, "300 K": 1.05, "400 K": 1.14, "500 K": 1.19, "600 K": 1.22}, "notes_on_the_results": {"cautions": ["In this cell, halving or doubling the Gaussian changes the value at 100 K by 14%."]}}, "run_times": ["r²SCAN+rVV10 relaxation, perturbation theory and Allen–Feldman sums in our DFT code (100 atoms): 536 s on 16 vCPUs (AMD EPYC)."]}